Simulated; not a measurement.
{"formula": "Sc8Ge3Se4S", "space_group": "R-3m", "property": "Bader charges", "method": {"name": "r²SCAN, with Bader's analysis of the density", "program": "our DFT code", "known_error": "In our tests on over 100 crystals, our DFT code's and VASP's mean charges of an element differed by 0.01 e in the median, and by about 0.3 e at most, in perchlorates, where our DFT code's match a calculation with all the electrons."}, "notes": ["A Bader charge is not an oxidation state: in a salt it's usually smaller, and in an alloy it also counts how the atoms share the space.", "Our own script averages the atoms' charges, and gives any maximum of the density on a bond between two like atoms of a non-metal or metalloid to those atoms.", "Electrons between the atoms, as in an electride, count as an atom's unless the density has a maximum there."], "values": {"mean_charges_e": {"Sc": 1.63, "Ge": -1.91, "Se": -1.44, "S": -1.54}, "mean_basin_volumes_Å3": {"Sc": 11.4, "Ge": 30.0, "Se": 29.8, "S": 26.6}}, "structure": {"cell": {"a": 7.706, "c": 19.062}, "sites": [["Sc", "6c", 0, 0, 0.2459], ["Sc", "18h", 0.1653, 0.8347, 0.0888], ["Ge", "9d", 0.5, 0, 0.5], ["Se", "3a", 0, 0, 0], ["Se", "9e", 0.5, 0, 0], ["S", "3b", 0, 0, 0.5]], "relaxed_in": "r²SCAN", "starting_structure": "a calculated one from the Alexandria database"}, "ground_state": {"method": "r²SCAN", "program": "our DFT code", "energy_above_hull_meV_per_atom": 0, "magnetic_order": "none"}, "run_times": {"this_property": ["Our DFT code, r²SCAN single point with Bader charges (16 atoms, 9×9×9 k-mesh): 22 s on 16 vCPUs (AMD EPYC)."]}}